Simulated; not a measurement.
{"formula": "Sr3CaSe4", "space_group": "Cmmm", "property": "quasiparticle band gap", "method": {"name": "G₀W₀ from r²SCAN, without phonons or spin–orbit coupling, but for the values that name the coupling", "program": "dft", "known_error": "In our tests on 44 semiconductors without heavy atoms, none an oxide, G₀W₀ from r²SCAN missed the measured band gap by 0.15 eV on average, and was more often too wide."}, "notes": ["For the gap with spin–orbit coupling, each band edge is moved as the coupling moves it in r²SCAN.", "Excitons absorb light below this gap: by some tens of meV in a covalent semiconductor, by up to several tenths of an eV in an oxide, and by 1 to 4 eV where molecular ions or separate groups, such as NO₂⁻ or VO₄³⁻, hold them.", "The DFT code gives the quasiparticle levels, and our own scripts extrapolate them in plane waves and k-points and interpolate them onto a denser mesh of k-points.", "Coordinates of k are in the reciprocal axes of the conventional cell."], "caution": "Some of these results are doubtful; see the notes after them.", "values": {"band_gap_eV": 3.96, "gap_type": "indirect, but nearly direct", "valence_top_at": "Γ", "conduction_bottom_at": "zone-boundary point k = (0, 1, 0.5)", "least_direct_gap_eV": 3.99, "least_direct_gap_at": "Γ", "numerical_error_eV": 0.07, "quasiparticle_weight_at_valence_top": 0.79, "quasiparticle_weight_at_conduction_bottom": 0.82, "gap_between_the_same_states_in_r²SCAN_eV": 2.59, "gap_between_the_same_states_with_bare_exchange_eV": 8.8, "band_gap_with_spin_orbit_eV": 3.83, "least_direct_gap_with_spin_orbit_eV": 3.86}, "structure": {"cell": {"a": 8.717, "b": 12.323, "c": 4.357}, "sites": [["Sr", "2a", 0, 0, 0], ["Sr", "4f", 0.25, 0.25, 0.5], ["Ca", "2b", 0.5, 0, 0], ["Se", "4h", 0.2585, 0, 0.5], ["Se", "4i", 0, 0.2544, 0]], "relaxed_in": "r²SCAN+rVV10", "starting_structure": "a calculated one from the Alexandria database"}, "ground_state": {"method": "r²SCAN+rVV10", "program": "dft", "energy_above_hull_meV_per_atom": 12, "band_gap_eV": 2.54, "magnetic_order": "none"}, "notes_on_the_results": {"notes": ["G₀W₀ starts from r²SCAN without rVV10, whose gap on this structure is 2.59 eV.", "Other k-points, in another valley or along a flat band, lie so near an edge in energy that whether the gap is direct is too close to tell. Taken at face value, the conduction band is 0.03 eV higher at Γ than at the zone-boundary point k = (0, 1, 0.5).", "In r²SCAN+rVV10 the conduction-band bottom is at Γ, where G₀W₀'s band is too near its own bottom to tell which is lower.", "On 45 k-points, with the screening and the empty bands cut off at 100 eV, G₀W₀'s gap is an unconverged 3.69 eV. Extrapolating the mesh, from 16 and 45 points, changes that by +0.02 eV. Extrapolating the basis, by runs with harder PAW files and cutoffs of up to 260 eV on a coarser mesh, and by a remainder that is fitted to higher cutoffs in small cells, changes it by +0.26 eV. The numerical error is about ±0.07 eV, mostly from the basis."]}, "run_times": {"this_property": ["G₀W₀@r²SCAN quasiparticle energies with their ground state, 4 runs (8 atoms): from 15 s (2 k-points, 583 bands, 100 eV screening cutoff) to 38 s (2 k-points, 1,178 bands, 165 eV screening cutoff) on 4 vCPUs (Intel Xeon), summing to 1.8 min.", "G₀W₀@r²SCAN quasiparticle energies with their ground state, 2 runs (8 atoms): 30 s (2 k-points, 2,280 bands, 260 eV screening cutoff) and 32 s (45 k-points, 583 bands, 100 eV screening cutoff) on 16 vCPUs (Intel Xeon).", "r²SCAN+rVV10 single point with band energies (8 atoms, 54 k-points, bands at 11 k-points): 11 s on 4 vCPUs (Intel Xeon).", "r²SCAN single point, 2 runs (8 atoms): 7 s (54 k-points) and 12 s (180 k-points) on 4 vCPUs (AMD EPYC).", "r²SCAN single point with band energies, 2 runs (8 atoms, 54 k-points): 18 s (bands at 31 k-points) and 25 s (bands at 72 k-points) on 4 vCPUs (AMD EPYC).", "r²SCAN+SOC single point with band energies (8 atoms, 54 k-points, with a search for the band edges over many further k-points): 14 s on 16 vCPUs (Intel Xeon).", "Together these used 32 vCPU-minutes."]}}